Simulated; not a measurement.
{"formula": "Zr3TiN4", "space_group": "R-3m", "property": "optical response and colour of a metal", "method": {"name": "r²SCAN", "program": "dft", "known_error": "In our tests on 21 metals, its reflectance near 633 nm missed the measured one by 4 percentage points in the median, but by 19 to 28 in copper, TiN and AuAl₂, and in an earlier test by 38 in VN."}, "notes": ["The spectrum is that of independent particles, without local fields or spin–orbit coupling. The free electrons' damping isn't calculated, but taken as 0.1 eV. The transitions between bands are smeared by 0.1 eV, and their lifetimes, which would smooth peaks and dips, are left out.", "A reflectance is a flat surface's at normal incidence, and the colour is that of its mirror reflection in daylight. They and ε are means over polarisations. The film is free-standing and has that mean ε, and the sunlight is AM1.5G. The sphere is far smaller than the wavelength, and a value for a range is a mean over photon energy.", "The lowest plasmon is taken as the first energy at which ε₁ rises through zero with an ε₂ under 2, or under 5 if that zero is sharp. The strongest peak of energy loss can lie far higher."], "values": {"unscreened_plasma_energy_of_free_electrons_eV": 7.05, "least_unscreened_plasma_energy_over_polarisations_eV": 6.99, "polarisation_of_plasmon_and_onset": "none, as they are those of the mean ε", "lowest_plasmon_eV": 3.11, "interband_onset_eV": null, "width_of_clear_window_above_plasmon_eV": 0.0, "reflectance_percent": {"450 nm": 65, "550 nm": 86, "633 nm": 92, "650 nm": 92}, "permittivity_at_633_nm": {"ε1": -13, "ε2": 2.1}, "interband_ε2": {"0.5 eV": 55, "0.75 eV": 14, "1 eV": 6.0, "1.25 eV": 3.5, "1.5 eV": 2.4, "2 eV": 1.5, "3 eV": 1.1, "5 eV": 5.3}, "plasmonic_quality_−ε1/ε2_at_633_nm": 6.0, "colour_CIELAB": {"L*": 94, "a*": -3, "b*": 17, "C*": 17}, "sunlight_absorbed_by_an_opaque_piece_percent": 15, "daylight_through_a_10_nm_film_percent": 66, "width_of_hyperbolic_range_eV": 0.0, "absorption_of_a_small_sphere_in_water_um2_per_um3": {"400 to 700 nm": 61, "700 to 1350 nm": 0.93}, "mean_interband_ε2_from_800_to_2500_nm": 11}, "structure": {"cell": {"a": 3.188, "c": 31.149}, "sites": [["Zr", "3a", 0, 0, 0], ["Zr", "6c", 0, 0, 0.2471], ["Ti", "3b", 0, 0, 0.5], ["N", "6c", 0, 0, 0.1288], ["N", "6c", 0, 0, 0.3766]], "relaxed_in": "r²SCAN", "starting_structure": "a calculated one from the Alexandria database"}, "ground_state": {"method": "r²SCAN", "program": "dft", "energy_above_hull_meV_per_atom": 48, "magnetic_order": "none"}, "notes_on_the_results": {"notes": ["The free electrons' plasma energy is 7.05 eV (7.0 across c and 7.2 along c). With the transitions between bands, the lowest plasmon lies at 3.11 eV, where the mean ε₁ rises through zero and ε₂, with the free electrons' part, is 1.4. By axis, the lowest plasmons are: 3.10 eV across c and 3.14 eV along c.", "The mean ε₂ of the transitions between bands is already over 1 at 0.3 eV, the lowest energy that is looked at, so no onset is given. It is over 1 at the plasmon, so no clear window, in which it would stay under 1, opens there.", "Between 0.5 and 5 eV, a small sphere of it in water absorbs with its most prominent peak at 2.66 eV, where its cross-section for each volume is 198 μm² per μm³ and ε is −3.4 + 1.3i. The sphere's plasmon needs ε₁ near −3.5 and a small ε₂."]}, "run_times": {"this_property": ["r²SCAN single point with independent-particle optics (8 atoms, 784 k-points, 51 empty bands): 16 min on 4 vCPUs (AMD EPYC)."]}}